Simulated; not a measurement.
{"formula": "AgPd(CO3)2", "space_group": "P-1", "property": "Bader charges", "method": {"name": "r²SCAN, with Bader's analysis of the density", "program": "our DFT code", "known_error": "In our tests on over 100 crystals, our DFT code's and VASP's mean charges of an element differed by 0.01 e in the median, and by about 0.3 e at most, in perchlorates, where our DFT code's match a calculation with all the electrons."}, "notes": ["Sites are numbered by element in the order of the structure's list, and are given only where an element's atoms differ by 0.05 e or more.", "A Bader charge is not an oxidation state: in a salt it's usually smaller, and in an alloy it also counts how the atoms share the space.", "Our own script averages the atoms' charges, and gives any maximum of the density on a bond between two like atoms of a non-metal or metalloid to those atoms.", "The remaining notes are on the crystal's structure and ground state.", "r²SCAN can choose the wrong magnetic order, or give one to a crystal that really has none."], "caution": "The crystal's structure or ground state is in some doubt; see the notes after the results.", "values": {"mean_charges_e": {"Ag": 0.83, "Pd": 1.37, "C": 2.36, "O": -1.15}, "charges_of_unlike_sites_e": {"O1": -1.13, "O2": -1.14, "O3": -1.19}, "mean_basin_volumes_Å3": {"Ag": 17.8, "Pd": 12.9, "C": 3.2, "O": 12.6}}, "structure": {"cell": {"a": 4.706, "b": 4.871, "c": 6.176, "alpha": 90.59, "beta": 111.68, "gamma": 118.52}, "sites": [["Ag", "1a", 0, 0, 0], ["Pd", "1g", 0, 0.5, 0.5], ["C", "2i", 0.4827, 0.2512, 0.7128], ["O", "2i", 0.2176, 0.2694, 0.7149], ["O", "2i", 0.2491, 0.4922, 0.2918], ["O", "2i", 0.4815, 0.9921, 0.7298]], "relaxed_in": "r²SCAN", "starting_structure": "a calculated one from the Alexandria database"}, "ground_state": {"method": "r²SCAN", "program": "our DFT code", "energy_above_hull_meV_per_atom": 34, "magnetic_order": "antiferromagnetic", "kind_of_order_is_decided_in_this_method": false}, "notes_on_the_results": {"notes": ["The remaining notes are on the crystal's structure and ground state.", "The crystal's relaxation began in space group R-3 with 10 atoms in the primitive cell, and didn't keep that symmetry.", "The magnetic order is undecided, since the lowest states are too close to rank with confidence.", "Without a U, the gap in r²SCAN of a compound with moments on an open d shell can be several times too narrow."]}, "run_times": {"this_property": ["Our DFT code, r²SCAN single point with Bader charges (20 atoms, 160 k-points, spin-polarised): 28 s on 16 vCPUs (AMD EPYC)."]}}